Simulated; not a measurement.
{"formula": "Mo2Ru5GaB2", "space_group": "P4/mbm", "property": "Mössbauer parameters", "of": {"nucleus": "99Ru"}, "method": {"name": "r²SCAN", "program": "dft", "known_error": "In our tests its isomer shifts missed 11 measured ones by 0.06 mm/s on average, of a range of 1.9."}, "notes": ["The parameters are for atoms at rest. Velocities are for the γ ray of 89.4 keV. The coupling is eQVzz, for the excited level's tabulated quadrupole moment Q of +231 mb (Stone, IAEA, INDC(NDS)-0833, 2021). A site's number counts its element's sites in the structure's order.", "The isomer shift is against Ru metal, from the density at the nucleus by a straight line that is fitted to the measured shifts of 11 sites. Four of those are complex ions, which we calculated in salts of our own choice. We haven't compared this nucleus's calculated couplings with measured ones."], "values": {"sites": {"Ru1": {"isomer_shift_mm_per_s": -0.08, "quadrupole_coupling_mm_per_s": 0.16, "Vzz_1e21_V_per_m2": 2.05, "asymmetry": 0.8, "Vzz_axis": "along c"}, "Ru2": {"isomer_shift_mm_per_s": -0.24, "quadrupole_coupling_mm_per_s": 0.26, "Vzz_1e21_V_per_m2": 3.31, "asymmetry": 0.59, "Vzz_axis": "at right angles to c"}}, "mean_isomer_shift_mm_per_s": -0.21}, "structure": {"cell": {"a": 9.259, "c": 2.891}, "sites": [["Mo", "4g", 0.1783, 0.6783, 0], ["Ru", "2c", 0, 0.5, 0.5], ["Ru", "8j", 0.0673, 0.2163, 0.5], ["Ga", "2a", 0, 0, 0], ["B", "4g", 0.3749, 0.8749, 0]], "relaxed_in": "r²SCAN", "starting_structure": "a calculated one from the Alexandria database"}, "ground_state": {"method": "r²SCAN", "program": "dft", "energy_above_hull_meV_per_atom": 0, "magnetic_order": "none"}, "notes_on_the_results": {"notes": ["By Löwdin's projections, Ru1's d orbitals hold 7.18 electrons, and dxy + dx²−y² − (dxz + dyz)/2 − dz² is +0.01, with z along the axis of Vzz; Ru2's d orbitals hold 7.29 electrons, and dxy + dx²−y² − (dxz + dyz)/2 − dz² is +0.01, with z along the axis of Vzz. These counts move charge from anions to cations, so they compare only between sites with like neighbours, and to about 0.03 electron. A positive imbalance makes Vzz more positive, but uneven p orbitals, which aren't counted, often outweigh it."]}, "run_times": {"this_property": ["r²SCAN single point with electric field gradients, 2 runs (20 atoms): 9 s (352 k-points) and 20 s (750 k-points) on 16 vCPUs.", "r²SCAN single point (20 atoms, 352 k-points): 24 s on 16 vCPUs (Intel Xeon).", "Together these used 14 vCPU-minutes."]}}